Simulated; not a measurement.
{"formula": "Cr4OF11", "space_group": "P1", "property": "a calculation that gave no result", "of": {"calculation": "magnetocrystalline anisotropy", "settings": {"functional": "r2SCAN", "self-consistent": false}}, "method": {"name": "magnetocrystalline anisotropy, for the crystal as relaxed in r²SCAN+U (U = 1 eV on Cr)", "program": "dft"}, "notes": ["The remaining notes are on the crystal's structure and ground state.", "In our tests on five chlorides and bromides, the gap in r²SCAN with a U was up to 1.5 eV too narrow. We have tested no fluoride, whose gap may be several eV too narrow.", "r²SCAN+U can choose the wrong magnetic order, or give one to a crystal that really has none."], "caution": "The crystal's structure or ground state is in some doubt; see the notes after the results.", "structure": {"cell": {"a": 4.885, "b": 5.218, "c": 8.517, "alpha": 73.73, "beta": 89.5, "gamma": 62.49}, "sites": [["Cr", "1a", 0, 0, 0], ["Cr", "1a", 0.2333, 0.4691, 0.7656], ["Cr", "1a", 0.487, 0.9806, 0.5075], ["Cr", "1a", 0.7405, 0.4873, 0.2545], ["O", "1a", 0.1828, 0.2342, 0.9477], ["F", "1a", 0.1807, 0.233, 0.3164], ["F", "1a", 0.2448, 0.7353, 0.8795], ["F", "1a", 0.2282, 0.2319, 0.633], ["F", "1a", 0.297, 0.7278, 0.5702], ["F", "1a", 0.2993, 0.7362, 0.1935], ["F", "1a", 0.6782, 0.2349, 0.4465], ["F", "1a", 0.6791, 0.2365, 0.8133], ["F", "1a", 0.7454, 0.7346, 0.3816], ["F", "1a", 0.7362, 0.2358, 0.1288], ["F", "1a", 0.7976, 0.7318, 0.6991], ["F", "1a", 0.8038, 0.7405, 0.0645]], "relaxed_in": "r²SCAN+U (U = 1 eV on Cr)", "starting_structure": "a calculated one from the Alexandria database"}, "ground_state": {"method": "r²SCAN+U", "program": "dft", "energy_above_hull_meV_per_atom": 28, "magnetic_order": "ferromagnetic", "kind_of_order_is_decided_in_this_method": false}, "notes_on_the_results": {"notes": ["The anisotropy is not settled, since the spins' response to spin–orbit coupling comes out unstable. An unstable response may be the method's fault, or the calculated collinear order may be no minimum.", "The remaining notes are on the crystal's structure and ground state.", "The magnetic order is undecided, since the lowest states are too close to rank with confidence."]}, "run_times": {"this_calculation": ["r²SCAN single point with force-theorem magnetic anisotropy, stopped by an error, 3 runs (16 atoms, 60 k-points, spin-polarised): 48 to 96 s each on 16 vCPUs (AMD EPYC), summing to 3.4 min."]}}